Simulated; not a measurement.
{"film": "amorphous In–Ga–Zn oxide (In:Ga:Zn = 1:1:4)", "defect": "one added H", "method": "Plane-wave PAW DFT in VASP 6.6.1, with the potentials In_d, Ga_d_GW, Zn, O and H, at 450 eV, in a periodic amorphous cell of about 72 metal atoms, made self-consistent at the one k-point (¼, ¼, ¼). Each run begins with a rough one in PBEsol, which in a charged cell gives a BRMIX warning, as it starts from neutral atoms. Every run is a single point at a structure that r²SCAN relaxed in our DFT code, in a cell that a learned potential had quenched. A defect's structure is a minimum from a search about one site. It needn't be the lowest there, nor its charge the stable one. The cell has one defect for about 100 O, and a uniform background cancels any charge. Its O are matched to the perfect film's by the least movement, which also names any vacant site, and a distance from the defect is from the nearest of that site and its H. r²SCAN and LAK are meta-GGAs, and HSE06 is a screened hybrid. A shift is a core electron's binding energy, as XPS sees it, less its element's mean in the perfect cell. An initial-state shift has no hole, and is that of the depth of r²SCAN's 1s level, for the metals too. A shift with the hole comes from the cost in total energy of taking an electron from one atom's O 1s, In 3d, Ga 2p or Zn 2p shell and out of the cell, while the valence electrons relax, without spin, and the atoms and the other core electrons are held. That cost less the 1s level's depth is set against its mean over eight O, or two atoms of that metal, drawn at random from the perfect cell, and the difference is added to the initial-state shift. A defect's cell is aligned with the perfect one on the levels of the half of the atoms that lie furthest from the defect. The atoms described are any hydroxyl's O, the nearest metal to any H on metal and, where electrons are trapped, the nearby metal or pair of metals whose spheres gain most s electrons in r²SCAN. Beside an H, those must also match the metals that hold the electrons in our DFT code. If that leaves no O or no metal, the most changed one is added, which is that within 4 Å whose 1s level the defect moves most, up or down. In, Ga and Zn count as bonded to O within 2.65, 2.35 and 2.5 Å, and to H within 2.45, 2.2 and 2.25, and H to O within 1.3.", "film's_making": "The film is modelled by 6 cubic, periodic and stoichiometric cells of 156 atoms, with no surface and no hydrogen of their own. A learned potential cooled each from a melt, at 10 K/ps from 1,900 to 700 K, at no pressure. 2 more of this film's cells were dropped for beginning to crystallise. r²SCAN relaxed the cells to zero pressure, though a cube keeps a shear stress of about 1 GPa, and aged them: it put a vacancy (neutral, and +2) or a proton at each O, or a hydride beside each metal atom, relaxed, undid that and relaxed again, and kept any form that was over 0.04 eV lower with no O–O or metal–metal bond. A wider search can still find lower ones. A sputtered or ALD film isn't made so, and its structure may differ.", "known_errors": "An initial-state shift can have the wrong sign beside a defect: in our first 450 or so defects, r²SCAN's hole added 0.4 to 1.0 eV at a hydroxyl, and took 0.3 to 1.0 eV from a metal with trapped electrons, 0.2 ± 0.1 from a hydride's metal and 0.1 ± 0.2 from an O beside a vacancy. Beside a charged defect that was alone, with no free carriers, the shifts would be roughly 0.2 eV higher for each positive charge and lower for each negative one, which can be 100% of them, and that isn't added. The few drawn atoms leave the zero of the shifts with a hole unsure by about 0.04 eV, or 8% of a shift of 0.5 eV. In five defects' cells, a cutoff of 600 eV or four k-points moved r²SCAN's shifts by at most 0.01 eV, or 2% of their mean size. Between gases, such shifts were within about 5% of those of PySCF with all electrons, though each metal had only two or three gases. No larger cell was tried, and no second code has repeated a film.", "lab_check": "Against hydroxyls' measured O 1s shifts in eight crystalline hydroxides and oxyhydroxides, r²SCAN's were 14% (0.16 eV) off on average, mostly too small, which passes our bar of 25%. LAK's and HSE06's were 12% off. In amorphous InGaZnO₄, ZnGa₂O₄ and ZnAl₂O₄, seven separations of O 1s from a metal's line, less the same in that metal's own oxide, were 92% (0.23 eV) off in r²SCAN, which misses that bar, though the sources themselves scatter by 0.1 to 0.3 eV. The shifts of metal–metal bonds in GaSe and InSe had the right sign and were 33% too small, but are too few for a test. No shift at a vacancy or a hydride was checked.", "series": "XPS shifts: added H atoms in amorphous In–Ga–Zn oxide (In:Ga:Zn = 1:1:4)", "cell": {"name": "cell 5, site 107", "atoms_with_no_defect": "In12 Ga12 Zn48 O84", "side_Å": 12.55, "film's_density_g/cm³": 5.7}, "charge": "−1", "hydrogen_is": "H on metal", "atoms_within_4_Å_of_the_defect_or_described_below,_by_their_numbers_in_this_cell,_xyz_in_Å": "H 156: 0.00 0.00 0.00; In 3: 0.46 1.03 -1.45; In 9: 1.74 -1.01 0.47; Zn 62: -1.01 0.31 1.88; O 123: 0.97 0.07 2.13; Zn 31: -1.32 -1.85 -0.61; O 125: -1.08 -0.66 -2.17; O 109: 0.56 -2.52 -0.25; O 154: -2.09 -1.12 1.20; O 117: 2.48 0.15 -1.15; O 107: 1.45 2.39 0.01; O 95: -1.46 1.99 -1.45; O 87: -1.39 2.15 1.66; Zn 28: 1.67 1.99 1.93; Zn 61: -2.68 0.52 -1.97; Ga 13: -1.82 2.91 0.07; O 99: 0.83 1.89 -3.28; Zn 68: 3.56 1.78 -0.28", "about_this_form": ["This form came from a search for H on metal, which usually isn't the lowest at this charge: in r²SCAN a hydroxyl beside a metal–metal bond is often lower."], "atoms": [{"line": "O 1s of atom 125", "is": "the most changed O within 4 Å", "neighbours_(and_how_many_O_each_metal_has)": "Zn at 1.93 Å (4 O), Zn at 1.98 Å (4 O), Zn at 1.99 Å (4 O), In at 2.39 Å (5 O)", "from_the_defect_Å": 2.51, "in_the_perfect_film": "Zn at 1.97 Å (4 O), Zn at 2.00 Å (4 O), Zn at 2.07 Å (4 O), In at 2.26 Å (5 O)", "moved_from_there_Å": 0.18, "initial-state_shift_in_r²SCAN_eV": -0.21, "of_which_the_change_from_the_perfect_film_eV": -0.49, "shift_with_the_hole_eV": {"r²SCAN": -0.41, "LAK": -0.44, "HSE06": -0.43}}, {"line": "In 3d of atom 3", "is": "the nearest metal to an H on metal", "neighbours": "O at 2.06, 2.15, 2.23, 2.23 and 2.39 Å; H at 1.83 Å; nearest metal Zn at 3.03 Å", "from_the_defect_Å": 1.83, "in_the_perfect_film": "O at 2.05, 2.09, 2.14, 2.18 and 2.26 Å; nearest metal Zn at 3.07 Å", "moved_from_there_Å": 0.08, "initial-state_shift_in_r²SCAN_eV": -0.11, "of_which_the_change_from_the_perfect_film_eV": -0.4, "shift_with_the_hole_eV": {"r²SCAN": -0.26, "LAK": -0.28, "HSE06": -0.28}}], "other_atoms_within_4_Å": {"columns": "the atom (and its neighbours), its distance from the defect in Å, its initial-state shift in r²SCAN, and the change in that from the perfect film, in eV", "rows": ["In 9 (4 O and 1 H, was 4 O) 2.06 0.27 -0.27", "Zn 62 (4 O and 1 H, was 4 O) 2.16 -0.01 -0.04", "O 123 (In2Zn2) 2.34 0.18 -0.33", "Zn 31 (4 O) 2.35 -0.26 -0.17", "O 109 (InGaZn) 2.59 -0.05 -0.27", "O 154 (Zn4) 2.66 0.07 -0.12", "O 117 (In2Zn2) 2.74 0.31 -0.49", "O 107 (InGaZn2) 2.80 -0.09 -0.28", "O 95 (InGaZn2, was InGaZn) 2.86 -0.31 -0.18", "O 87 (InGaZn) 3.05 -0.28 -0.03", "Zn 28 (4 O) 3.24 -0.07 -0.11", "Zn 61 (4 O) 3.37 -0.29 -0.14", "Ga 13 (4 O) 3.44 -0.31 0.01", "O 99 (In2Zn2) 3.87 -0.05 -0.07", "Zn 68 (5 O) 3.99 -0.07 -0.23"]}, "initial-state_shifts_in_r²SCAN_of_the_cell's_84_O": {"mean_change_from_the_perfect_film_of_the_9_within_4_Å_eV": -0.25, "greatest_eV": {"here": 0.84, "at_the_same_sites_in_the_perfect_film": 0.85}, "number_over_+0.8_eV": {"here": 1, "at_the_same_sites_in_the_perfect_film": 1}}, "rough_addition_to_the_shifts_beside_the_defect_if_it_were_alone,_with_no_background_or_free_carriers,_as_a_point_charge_in_the_film's_calculated_static_permittivity_eV": -0.22, "mean_seconds_for_one_hole_on_16_vCPUs,_with_the_last_two_starting_from_r²SCAN's_orbitals": {"the start in PBEsol": 232, "r²SCAN": 418, "LAK": 448, "HSE06": 2560}, "run_times": ["r²SCAN ground state, with core levels and field gradients, in VASP, 2 runs (156 to 157 atoms): 487 to 602 s each on 16 vCPUs (AMD EPYC).", "single points with a core hole in r²SCAN, then LAK, then HSE06, in VASP, 2 runs (157 atoms): 3,610 to 3,707 s each on 16 vCPUs (AMD EPYC).", "LAK ground state, with core levels and field gradients, in VASP (157 atoms): 971 s on 16 vCPUs (AMD EPYC).", "HSE06 ground state, with core levels and field gradients, in VASP (157 atoms): 2,630 s on 16 vCPUs (Intel Xeon)."]}